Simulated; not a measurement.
{"formula": "Ti4NbN4", "space_group": "I4/m", "property": "plasma frequency and Fermi velocity", "method": {"name": "r²SCAN", "program": "The DFT code and BoltzTraP2 26.3.1", "known_error": "In our tests on 28 metals, its plasma frequencies missed the measured ones by 13% in the median and were mostly too high, most of all in the magnets Fe and FeSn, at 1.7 and 2.6 times the measured."}, "notes": ["BoltzTraP2 interpolated the bands from 791 irreducible k-points. The sums over the Fermi surface are at 300 K, without spin–orbit coupling. The plasma frequency is Drude's, unscreened. All electrons are taken to have one mean free path λ, which isn't calculated. Correlations that make electrons heavier are left out."], "structure": {"cell": {"a": 6.708, "c": 4.262}, "sites": [["Ti", "8h", 0.1921, 0.3968, 0], ["Nb", "2a", 0, 0, 0], ["N", "8h", 0.1022, 0.6947, 0]], "relaxed_in": "r²SCAN", "starting_structure": "a calculated one from the Alexandria database"}, "values": {"plasma_frequency_eV": 3.69, "rms_fermi_velocity_1e5_m_per_s": 3.65, "resistivity_times_mean_free_path_1e-16_ohm_m2": 14.6, "lowest_plasma_frequency_eV": 2.77, "highest_plasma_frequency_eV": 4.07, "resistivity_times_mean_free_path_along_best_axis_1e-16_ohm_m2": 12.3, "resistivity_times_mean_free_path_along_worst_axis_1e-16_ohm_m2": 23.5}, "ground_state": {"method": "r²SCAN", "program": "dft", "energy_above_hull_meV_per_atom": 31, "magnetic_order": "none"}, "notes_on_the_results": {"notes": ["The plasma frequency is 4.07 eV in the ab plane and 2.77 along c, with a root mean square of 3.69. On their own k-mesh, these sums have 0.42 states per eV and atom at the Fermi level.", "The resistivity times λ is 12.3 × 10⁻¹⁶ Ω m² in the ab plane and 23.5 along c, with a harmonic mean of 14.6."]}, "run_times": {"this_property": ["r²SCAN single point with band energies (9 atoms, 500 k-points, bands at 112 k-points): 14 s on 4 vCPUs (AMD EPYC).", "r²SCAN single point with band energies, 4 runs (9 atoms, 500 k-points): from 9 s (bands at 352 k-points) to 11 s (bands at 791 k-points) on 16 vCPUs (AMD EPYC), summing to 38 s.", "BoltzTraP2, band interpolation and Boltzmann transport, 3 runs (9 atoms, 5 bands): from 5 s (791 irreducible k-points) to 6 s (352 irreducible k-points) on 4 vCPUs (AMD EPYC), summing to 17 s.", "Together these used 12 vCPU-minutes."]}}